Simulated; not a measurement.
{"property": "adsorption energy beyond DFT", "adsorbate": "CH4", "adsorbate_name": "methane", "adsorbate_formula": "CH4", "surface": "a free monolayer of MoS₂", "series": ["Adsorption of the hydrides of C, N, O and F on a free monolayer of MoS₂, changing the element", "Adsorption of the fluoromethanes on a free monolayer of MoS₂, changing the number of F", "Adsorption of CHx on a free monolayer of MoS₂, changing the number of H", "Adsorption of compounds of C on a free monolayer of MoS₂, changing the ligands", "Adsorption of the compounds MH4 on a free monolayer of MoS₂, changing the central atom M", "Adsorption of CH4 on layered materials, changing the material"], "definition": "The energy of the slab with one adsorbate, less those of the relaxed clean slab and the free adsorbate, so that a negative one means binding. It has no zero-point, thermal or spin–orbit term.", "slab": "The sheet has the bulk crystal's lattice, and one atom is held so that it can't drift. Its cell has 32 S and 16 Mo, and one adsorbate on one side, which is 0.72 per nm².", "structures": "A value beyond DFT is from single points on r²SCAN+rVV10's lattice and structures, and not at its own minimum. The structure with the adsorbate is the lowest found in which it stays whole, from poses that learned potentials proposed. No atom of it is within bonding distance of the surface, and it has no ordinary hydrogen bond.", "methods": {"RPA": "Exact exchange and the RPA's correlation on PBEsol's orbitals, with PAW, cutoffs of 570 eV for the orbitals and 200 eV for the response, and the DFT code's own corrections for that cutoff and for the mesh. It takes the whole slab, without spin, in a cell 18 Å high, with the k-point (0.5, 0.5), and the free adsorbate in a box. rSE adds renormalised single excitations.", "the functionals": "Plane-wave PAW DFT, with a dipole correction and Gaussian smearing of 0.01 eV, extrapolated to none. r²SCAN+rVV10 relaxed the slabs at a cutoff of 570 eV with a shifted 2×2 mesh. rev-vdW-DF2, RPBE-D3, HSE06-D3 and ωB97M-V are self-consistent single points on those structures, at 510 eV (570 for ωB97M-V). D3 is the dftd3 library's, with zero damping for RPBE and Becke–Johnson damping for HSE06. The free adsorbate is in a box, at Γ. The DFT code's cutoffs are the middle of a smooth edge, and its single points have its search for lower electronic states. The slab's runs have no spin, and that with the adsorbate was tested for a magnetic state."}, "known_errors": {"beyond DFT": "This sort of face and adsorbate is unchecked against measurements. In 76 adsorptions on covalent faces, mostly weak ones (with a median of 0.4 eV), correcting a cluster to CCSD(T) moved RPA+rSE by 0.03 eV (6%) on average, and the RPA alone lay 0.09 eV (17%) from the result. In tests of convergence alone, a finer mesh or a higher response cutoff moved the RPA by 0.01 eV (1%) on average.", "the functionals": "Against 9 measured energies of hydrocarbons, N₂ and CO on graphite or graphene, r²SCAN+rVV10 passed our check. It missed them by 0.01 eV on average (3% of their mean), and changes between like cases by 0.02 eV (7%). The other methods' errors in the energies were 6% in rev-vdW-DF2 and 6% in RPBE-D3. No other layered crystal was checked, so this case counts as unchecked. In 76 adsorptions of molecules on silicon and, less often, its oxide and nitride, mostly weak ones, the mean differences from our values corrected to CCSD(T) were 8% (0.05 eV) for r²SCAN+rVV10, 10% for rev-vdW-DF2, 12% for ωB97M-V, 15% for RPBE-D3 and 17% for HSE06-D3. In 70 random cases, two searches that were at least as thorough as this one differed by over 0.05 eV in five (by up to 1.2 eV, or about 50%), and in a sixth only one of them found a minimum with the molecule whole. So a lower structure is missed in a few per cent or more. In 25 cases, 1.3 to 2 times the area moved the energy by 0.02 eV on average (1%), and 0.19 at most. In 27 cases on nine crystalline faces, a slab half as thick again moved it by 0.01 eV on average (1%) and 0.08 at most, but on rutile TiO₂(110) the thickness moved it by up to 0.3 eV (12%)."}, "adsorption_energy_eV": {"RPA+rSE": -0.11, "RPA": -0.09, "r²SCAN+rVV10": -0.12, "rev-vdW-DF2": -0.12, "RPBE-D3": -0.15, "HSE06-D3": -0.17, "ωB97M-V": -0.14}, "agreement": "All the methods agree on the sign.", "parts_of_RPA+rSE_eV": {"without_correlation": 0.12, "RPA_correlation": -0.21, "single_excitations": -0.02}, "structure": {"about": "In Å, from the slab's nearest atom, with z along the outward normal.", "cell_ang": [[12.693, 0.0, 0.0], [-6.346, 10.992, 0.0], [0.0, 0.0, 20.0]], "adsorbate": ["C 1.56 -0.93 3.32", "H 0.68 -1.45 2.95", "H 2.46 -1.45 2.96", "H 1.56 -0.93 4.40", "H 1.57 0.09 2.95"], "nearest_atoms_of_the_slab": ["S 0.00 0.00 0.00", "S 1.59 -2.75 0.00", "S 3.18 0.00 0.00", "S -1.58 -2.75 0.00", "S 1.59 2.75 0.00", "S 4.76 -2.75 0.00", "Mo 0.00 -1.83 -1.55", "Mo 1.59 0.92 -1.55", "Mo 3.17 -1.83 -1.55", "S 0.00 -5.50 0.00"]}, "run_times": ["the RPA on PBEsol's orbitals, in the DFT code, 2 runs (48 to 53 atoms): 45 s each on one H200.", "the RPA on PBEsol's orbitals, for the free adsorbate, in the DFT code (5 atoms): 16 s on one H200."]}